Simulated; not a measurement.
{"material": "amorphous SiO₂/largely crystalline HfO₂ with an oxide layer of 50% Mg and 50% Sc, at 10.9×10¹⁴ cations/cm²", "family": "thinner and thicker dipole layers between amorphous silica and largely crystalline hafnia", "design": {"dopant": "Sc", "codopant": "Mg", "share": 50, "cations": 12}, "added_cations_1e14_per_cm2": {"Mg": 5.44, "Sc": 5.44}, "method": "Learned potentials made this structure. NEP89 quenched the two films, and PET-MAD relaxed them, and then, with every mass set to 25 u, melted the middle of the stack at 5000 K, held it at 3200 K for 4.5 ps, cooled it to 1400 K in 9 ps and then to 100 K, and relaxed it. r²SCAN at 500 eV (PAW, Γ point, dipole correction) then relaxed it for up to 12 steps, towards 0.12 eV/Å. Atoms tagged 0 stayed where the potentials put them, and those tagged 2 moved as one body. The undoped stacks' and crystalline oxides' values were calculated beforehand in the DFT code, with the same PAW files. A threshold shift is the vacuum step of a blank, which is the same stack with a layer of HfO₂, less this stack's. The blank's layer has as many cations as this one. What HSE06 adds to the blank is taken from a blank with eight. No cell was tested for whether bonds still join the silica to the hafnia.", "check_against_measurements": "At this dose the method failed its check. With La, Al and Y, mean shifts from the blank were 0.37 V off, where predicting no shift gives 0.29, though the three came out in the measured order. From the stack with no layer, which wasn't the check's zero, they were 0.20 V off. The measured values were interpolated or scaled from other doses, and the other elements and quantities are unchecked at this one. Measured with Mg alone, in other stacks: −0.2 V (Ritzenthaler et al., ICICDT 2015) and −0.5 V (Sato et al., VLSI Symposium 2008), both at unknown doses. Measured with Sc alone, in other stacks: −0.05 V for a whole film of its oxide, with fixed charge taken out (Adachi et al., ECS Transactions 11(4), 157, 2007).", "limits": "There is no silicon channel, gate metal or fixed charge, and the layer was put at the interface by hand. The potentials have no explicit long-range electrostatics. PET-MAD's energies favour large dipoles more than r²SCAN's do, so it probably exaggerates differences between layers. The slab's free faces can set its gap. The melt's height is fixed by an assumed volume for each oxide, which the added thickness mostly repeats.", "note": "This is one small glass. Its step scatters from glass to glass by 0.6 to 1.2 V, depending on the layer, so only the mean of many is a prediction. A state's shares are as the DFT code divides it among the atoms, and another division would give other shares.", "zero_of_the_shifts": "The blank only adds HfO₂ to HfO₂, which should shift nothing, yet its vacuum step lies 0.41 ± 0.05 V from that of the stack with no layer, for an unknown cause. So the zero of these shifts is unsure by about that much, and those from the blank were mostly more negative than the measured ones.", "threshold_shift_of_all_cells_V": {"mean": -0.558, "standard_error": 0.078, "cells": 127, "mean_from_the_stack_with_no_layer": -0.146}, "r2SCAN": {"vacuum_step_hafnia_less_silica_eV": -2.47, "slab_gap_eV": 3.715, "highest_filled_state_shares": {"Si": 0.04, "O": 0.94, "Hf": 0.0, "Sc": 0.0, "Mg": 0.02}, "lowest_empty_state_shares": {"Si": 0.0, "O": 0.4, "Hf": 0.59, "Sc": 0.0, "Mg": 0.0}, "threshold_shift_V": 0.54, "largest_force_left_eV_per_angstrom": 0.119, "dopants": {"Mg": {"effective_coordination_number": 4.27, "oxygen_bond_angstrom": 2.029, "share_of_its_oxygens_on_Si": 0.41, "share_of_its_oxygens_on_Hf": 0.64}, "Sc": {"effective_coordination_number": 4.67, "oxygen_bond_angstrom": 2.06, "share_of_its_oxygens_on_Si": 0.38, "share_of_its_oxygens_on_Hf": 0.58}}, "Si_O_Si_bridges": 40, "oxygens_on_one_Si": 16, "O_O_bonds": 0}, "structure_from_the_learned_potentials": {"cell_angstrom": [10.5, 10.5, 29.0], "elements": "Si Si O O Si O O Si O Si Si Si O O O O Si Si O O O O Si O O O O O Si O Si O O O O O Si O Si O Si O O O O O O O O O Si O Si Si Si Si O Si O O O O O Si Si O O O O O O Si O Hf O Hf O O O O O O O O O Hf O Hf Hf O O O O O O Hf Hf O Hf Hf O O O O O O Hf Hf O Hf Hf Hf O O Hf O Hf O O Hf O Hf O O Hf Hf O Hf O O O O O O Hf O O O O Hf O Hf O O Sc O O O O O O Mg O O O Sc Mg O O Sc Sc Mg Mg Mg Mg O O O Sc Sc O", "tags": "011000010001101000101101010110100101011010111000000101110001111011010101222121111121211212211212111121122221112122212222222212112221112211221111111111111111111111111111111", "positions_angstrom": [[4.136, 7.156, 6.214], [6.892, 0.032, 12.675], [0.53, 0.844, 13.267], [8.192, 3.64, 8.532], [0.783, 10.255, 5.866], [3.46, 0.611, 8.898], [5.888, 6.121, 8.432], [5.996, 7.864, 11.615], [10.328, 5.417, 7.81], [1.398, 2.364, 6.359], [1.23, 7.497, 5.785], [6.204, 8.929, 15.353], [8.442, 0.558, 12.746], [1.045, 3.868, 5.935], [2.62, 2.789, 10.002], [9.166, 0.664, 8.731], [3.33, 0.616, 7.29], [4.938, 7.411, 8.829], [10.058, 8.199, 12.479], [4.761, 0.127, 6.751], [9.392, 3.021, 13.452], [4.682, 8.277, 15.395], [5.347, 4.935, 7.41], [2.928, 0.533, 11.577], [4.253, 4.158, 8.319], [6.448, 5.831, 17.066], [7.31, 9.97, 6.967], [1.264, 6.299, 9.784], [2.113, 4.576, 13.637], [4.71, 5.647, 6.094], [8.727, 3.74, 10.072], [0.608, 2.029, 7.74], [0.932, 1.259, 5.23], [1.021, 0.644, 9.951], [3.703, 7.352, 7.772], [3.458, 5.256, 10.601], [5.804, 9.42, 7.035], [5.057, 3.169, 10.657], [9.71, 4.252, 14.453], [8.168, 1.87, 6.585], [10.439, 1.548, 9.135], [9.794, 10.191, 6.462], [5.964, 1.327, 12.323], [6.621, 9.395, 11.552], [2.384, 7.528, 11.852], [0.265, 6.257, 5.341], [1.03, 7.616, 7.414], [5.348, 8.243, 5.967], [2.071, 10.156, 6.884], [5.714, 8.797, 8.539], [7.937, 3.423, 6.958], [10.031, 2.768, 10.1], [8.584, 0.428, 7.209], [2.577, 1.16, 10.141], [3.839, 3.864, 9.867], [2.147, 6.098, 11.094], [6.418, 3.913, 6.782], [10.377, 4.962, 6.248], [2.784, 7.264, 5.357], [4.904, 7.519, 10.432], [2.381, 9.421, 13.763], [7.582, 3.082, 11.067], [2.09, 2.243, 18.222], [0.256, 6.779, 8.579], [6.152, 2.84, 11.785], [8.985, 5.124, 10.824], [2.973, 2.084, 6.661], [9.631, 7.658, 9.244], [0.846, 8.879, 5.014], [6.375, 3.135, 16.353], [8.918, 4.305, 6.004], [9.534, 1.353, 13.683], [3.497, 0.252, 23.921], [10.117, 7.249, 22.458], [5.983, 2.0, 22.158], [8.504, 5.378, 19.849], [5.98, 5.499, 22.165], [4.452, 7.232, 20.349], [7.407, 0.202, 20.264], [7.603, 3.548, 18.872], [2.989, 5.731, 14.426], [7.627, 1.076, 18.061], [0.732, 8.998, 22.166], [9.539, 7.221, 20.297], [0.729, 5.5, 22.171], [3.455, 1.745, 16.737], [9.992, 2.044, 18.195], [2.204, 2.0, 23.55], [6.075, 10.405, 18.65], [8.745, 3.748, 23.926], [8.706, 2.005, 21.962], [6.612, 5.733, 19.586], [2.172, 3.793, 20.214], [3.459, 2.007, 21.966], [9.966, 0.332, 20.228], [10.116, 3.75, 22.455], [3.41, 2.111, 19.885], [7.432, 7.79, 15.244], [0.46, 7.189, 17.779], [8.55, 1.881, 19.752], [5.982, 8.999, 22.163], [4.037, 1.317, 14.914], [9.752, 3.753, 20.293], [3.457, 8.998, 21.969], [3.495, 3.749, 23.924], [8.703, 5.498, 21.97], [2.203, 5.498, 23.555], [3.224, 8.975, 19.947], [4.371, 8.941, 18.311], [8.786, 9.099, 19.867], [2.202, 8.998, 23.553], [0.78, 0.453, 18.346], [8.745, 0.252, 23.916], [8.744, 7.249, 23.928], [7.452, 8.998, 23.551], [8.843, 5.601, 14.004], [10.12, 0.25, 22.449], [6.304, 3.748, 23.976], [3.454, 5.498, 21.968], [7.454, 2.0, 23.546], [3.494, 7.248, 23.923], [4.87, 0.25, 22.452], [6.306, 0.251, 23.976], [1.054, 3.748, 23.982], [2.949, 5.612, 19.857], [7.452, 5.498, 23.553], [6.234, 9.841, 16.684], [5.798, 4.097, 18.072], [1.057, 0.25, 23.976], [1.054, 7.251, 23.986], [6.304, 7.25, 23.978], [9.93, 7.216, 15.991], [2.111, 0.178, 19.793], [4.638, 0.203, 20.326], [4.866, 3.749, 22.451], [8.706, 8.996, 21.968], [4.756, 3.644, 20.062], [1.925, 7.417, 19.569], [0.732, 2.001, 22.163], [4.866, 7.247, 22.452], [3.785, 3.704, 16.371], [8.249, 6.057, 16.22], [7.118, 8.542, 18.912], [1.428, 5.288, 18.075], [5.66, 7.15, 18.603], [4.761, 1.663, 18.225], [0.812, 4.415, 14.661], [10.292, 9.105, 18.314], [6.466, 9.949, 14.111], [2.923, 3.194, 13.52], [7.277, 6.891, 11.683], [7.643, 5.093, 12.382], [9.059, 4.117, 15.956], [6.126, 3.848, 13.067], [5.156, 7.637, 12.943], [3.466, 7.693, 13.74], [3.311, 8.975, 16.575], [9.194, 5.965, 18.04], [1.486, 5.138, 12.25], [8.21, 2.274, 16.605], [2.62, 1.062, 13.472], [0.713, 3.59, 18.86], [9.238, 7.725, 14.147], [9.089, 7.144, 10.961], [4.975, 3.202, 14.655], [9.143, 1.192, 15.243], [4.138, 5.625, 18.209], [2.189, 0.067, 16.885], [1.168, 9.254, 12.197], [2.832, 5.501, 16.57], [2.13, 7.429, 16.687]]}, "structure_after_r2SCAN": {"cell_angstrom": [10.5, 10.5, 29.0], "elements": "Si Si O O Si O O Si O Si Si Si O O O O Si Si O O O O Si O O O O O Si O Si O O O O O Si O Si O Si O O O O O O O O O Si O Si Si Si Si O Si O O O O O Si Si O O O O O O Si O Hf O Hf O O O O O O O O O Hf O Hf Hf O O O O O O Hf Hf O Hf Hf O O O O O O Hf Hf O Hf Hf Hf O O Hf O Hf O O Hf O Hf O O Hf Hf O Hf O O O O O O Hf O O O O Hf O Hf O O Sc O O O O O O Mg O O O Sc Mg O O Sc Sc Mg Mg Mg Mg O O O Sc Sc O", "tags": "011000010001101000101101010110100101011010111000000101110001111011010101222121111121211212211212111121122221112122212222222212112221112211221111111111111111111111111111111", "positions_angstrom": [[4.136, 7.156, 6.214], [6.776, -0.077, 12.637], [0.414, 0.61, 13.185], [8.192, 3.64, 8.532], [0.783, 10.255, 5.866], [3.46, 0.611, 8.898], [5.888, 6.121, 8.432], [5.91, 7.783, 11.588], [10.328, 5.417, 7.81], [1.398, 2.364, 6.359], [1.23, 7.497, 5.785], [5.977, 8.748, 15.226], [8.335, 0.394, 12.723], [1.045, 3.868, 5.935], [2.577, 2.761, 9.987], [9.166, 0.664, 8.731], [3.33, 0.616, 7.29], [4.938, 7.411, 8.829], [9.909, 8.086, 12.455], [4.761, 0.127, 6.751], [9.361, 2.828, 13.398], [4.442, 8.134, 15.319], [5.347, 4.935, 7.41], [2.928, 0.485, 11.551], [4.253, 4.158, 8.319], [6.118, 5.731, 16.852], [7.31, 9.97, 6.967], [1.309, 6.21, 9.693], [1.948, 4.433, 13.53], [4.71, 5.647, 6.094], [8.722, 3.706, 10.064], [0.608, 2.029, 7.74], [0.932, 1.259, 5.23], [1.01, 0.614, 9.937], [3.703, 7.352, 7.772], [3.453, 5.164, 10.666], [5.804, 9.42, 7.035], [5.039, 3.051, 10.56], [9.567, 4.099, 14.374], [8.168, 1.87, 6.585], [10.443, 1.537, 9.129], [9.794, 10.191, 6.462], [5.914, 1.247, 12.261], [6.534, 9.302, 11.501], [2.252, 7.398, 11.832], [0.265, 6.257, 5.341], [1.03, 7.616, 7.414], [5.348, 8.243, 5.967], [2.071, 10.156, 6.884], [5.714, 8.797, 8.539], [7.937, 3.423, 6.958], [10.017, 2.733, 10.119], [8.584, 0.428, 7.209], [2.559, 1.13, 10.13], [3.814, 3.813, 9.844], [2.086, 5.974, 11.049], [6.418, 3.913, 6.782], [10.377, 4.962, 6.248], [2.784, 7.264, 5.357], [4.805, 7.491, 10.418], [2.272, 9.266, 13.756], [7.546, 3.087, 11.076], [1.706, 2.159, 18.031], [0.256, 6.779, 8.579], [6.092, 2.759, 11.728], [8.964, 5.095, 10.794], [2.973, 2.084, 6.661], [9.672, 7.667, 9.285], [0.846, 8.879, 5.014], [6.171, 3.068, 16.172], [8.918, 4.305, 6.004], [9.449, 1.167, 13.638], [3.094, 0.142, 23.72], [9.714, 7.14, 22.257], [5.58, 1.89, 21.957], [8.086, 5.254, 19.661], [5.578, 5.39, 21.964], [4.082, 7.137, 20.141], [7.032, 0.096, 20.085], [7.218, 3.442, 18.74], [2.849, 5.584, 14.29], [7.246, 0.989, 17.887], [0.329, 8.888, 21.964], [9.179, 7.109, 20.106], [0.326, 5.391, 21.97], [3.097, 1.677, 16.571], [9.611, 1.948, 18.008], [1.801, 1.891, 23.349], [5.731, 10.282, 18.469], [8.343, 3.639, 23.725], [8.303, 1.896, 21.761], [6.203, 5.617, 19.346], [1.79, 3.678, 20.04], [3.056, 1.897, 21.765], [9.593, 0.23, 20.035], [9.714, 3.64, 22.254], [3.019, 1.995, 19.686], [7.175, 7.595, 15.05], [0.113, 7.064, 17.638], [8.172, 1.771, 19.572], [5.579, 8.889, 21.962], [3.9, 1.176, 14.859], [9.375, 3.646, 20.11], [3.055, 8.888, 21.768], [3.092, 3.64, 23.723], [8.301, 5.389, 21.768], [1.8, 5.389, 23.354], [2.861, 8.864, 19.727], [3.979, 8.871, 18.077], [8.429, 8.982, 19.674], [1.8, 8.888, 23.352], [0.401, 0.347, 18.088], [8.343, 0.143, 23.715], [8.341, 7.14, 23.727], [7.049, 8.888, 23.35], [8.675, 5.407, 13.882], [9.717, 0.14, 22.248], [5.901, 3.639, 23.775], [3.051, 5.389, 21.767], [7.051, 1.891, 23.345], [3.091, 7.139, 23.722], [4.467, 0.141, 22.25], [5.904, 0.142, 23.775], [0.651, 3.638, 23.781], [2.584, 5.493, 19.657], [7.049, 5.389, 23.352], [6.085, 9.578, 16.596], [5.437, 4.025, 17.857], [0.654, 0.141, 23.775], [0.651, 7.142, 23.784], [5.901, 7.14, 23.777], [9.619, 7.055, 15.857], [1.735, 0.052, 19.525], [4.248, 0.088, 20.146], [4.463, 3.64, 22.25], [8.303, 8.886, 21.767], [4.356, 3.534, 19.842], [1.557, 7.306, 19.39], [0.329, 1.892, 21.962], [4.464, 7.138, 22.251], [3.583, 3.624, 16.295], [7.947, 5.871, 16.049], [6.724, 8.402, 18.844], [1.084, 5.171, 17.909], [5.275, 7.071, 18.352], [4.383, 1.495, 18.03], [0.666, 4.35, 14.603], [9.929, 8.996, 18.112], [6.271, 9.849, 14.05], [2.712, 3.026, 13.486], [7.183, 6.805, 11.616], [7.512, 4.996, 12.259], [8.886, 3.956, 15.853], [5.981, 3.763, 13.0], [5.101, 7.544, 12.927], [3.356, 7.53, 13.631], [2.899, 8.909, 16.263], [8.837, 5.832, 17.886], [1.346, 4.984, 12.135], [7.968, 2.13, 16.451], [2.511, 0.882, 13.42], [0.329, 3.488, 18.681], [8.985, 7.572, 14.039], [8.992, 7.082, 10.914], [4.823, 3.088, 14.574], [9.053, 1.016, 15.197], [3.772, 5.554, 18.014], [1.785, 0.013, 16.617], [1.002, 9.114, 12.199], [2.482, 5.401, 16.396], [1.782, 7.316, 16.526]]}, "run_times": ["melt and quench of 2 cells with the learned potential PET-MAD, 64 runs (171 atoms): 2,186 to 6,576 s each on 4 vCPUs (AMD EPYC, Intel Xeon).", "r²SCAN relaxation, 127 runs (171 atoms): 106 to 808 s each on 16 vCPUs (AMD EPYC, Intel Xeon).", "HSE06 single point, 4 runs (171 atoms): 643 to 748 s each on 16 vCPUs (AMD EPYC)."]}